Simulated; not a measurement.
{"formula": "Ca2IBr3", "space_group": "R-3m", "property": "relaxed structure and formation energy", "method": {"name": "r²SCAN+rVV10", "program": "dft", "known_error": "On layered crystals in our tests, it missed measured formation enthalpies by 0.08 eV per atom and volumes by 1.9% on average. Its competing phases and elements may have used any of our builds. Put on one zero, their energies agreed within 0.13 meV per atom in nine of ten, but about one magnetic run in fifty ended in another state."}, "notes": ["A learned potential took the relaxation's first steps, and DFT finished it. No distortion of lower symmetry was looked for, except any that an order of spins or orbitals brings, so the crystal may be unstable against one.", "The values with spin–orbit coupling rest on a further run, with no atom moved. All the others leave it out.", "The hull is built from a list of measured and predicted phases of these elements, in the same method. Most of those were relaxed by a learned potential and then loosely by DFT, which in a few left the potential's cell as it was.", "A label such as Ca1 counts that element's sites, in the structure's order.", "The formation energy is relative to fcc Ca, solid I₂ and solid Br₂.", "Our list of phases has no other structure of this formula, so none was compared.", "The gap of a halide in r²SCAN+rVV10 is typically 25 to 35% too narrow, by our tests.", "With spin–orbit coupling a gap in r²SCAN+rVV10 is usually too narrow, so it needn't be nearer the real one than the gap without."], "structure": {"cell": {"a": 8.568, "c": 19.623}, "sites": [["Ca", "3a", 0, 0, 0], ["Ca", "9e", 0.5, 0, 0], ["I", "6c", 0, 0, 0.2376], ["Br", "18h", 0.1651, 0.8349, 0.5892]], "relaxed_in": "r²SCAN+rVV10", "before_relaxation": {"source": "a calculated one from the Alexandria database", "space_group": "R-3m", "cell": {"a": 8.704, "c": 21.611}, "sites": [["Ca", "3a", 0, 0, 0], ["Ca", "9e", 0.5, 0, 0], ["I", "6c", 0, 0, 0.2459], ["Br", "18h", 0.1657, 0.8343, 0.5965]]}}, "values": {"formation_energy_eV_per_atom": -2.18, "energy_above_hull_meV_per_atom": 6, "cohesive_energy_eV_per_atom": 3.9, "band_gap_eV": 4.37, "gap_is_direct": true, "least_direct_gap_eV": 4.37, "density_g_per_cm3": 3.57, "volume_Å3_per_atom": 34.65, "magnetic_order": "none", "formation_energy_with_spin_orbit_eV_per_atom": -2.172, "band_gap_with_spin_orbit_eV": 4.17, "least_direct_gap_with_spin_orbit_eV": 4.17, "dimensions_of_bonding": 2, "is_polar": false, "nearest_neighbours_Å": {"Ca–Br": 2.89, "Ca–I": 3.11}, "neighbours": {"Ca1": "6 Br at 2.92 Å [CaBr₆ octahedron, angles 85 to 95°]", "Ca2": "4 Br at 2.89 Å and 2 I at 3.11 Å [CaBr₄I₂ octahedron, angles 86 to 94°]", "I": "3 Ca at 3.11 Å", "Br": "3 Ca (2 at 2.89 and 1 at 2.92 Å)"}, "lowest_mixture_of_other_formulas": [{"formula": "CaBr2", "space_group": "R-3m", "share_of_atoms": 0.75, "formation_energy_eV_per_atom": -2.298, "structure_is_from": "Alexandria"}, {"formula": "CaI2", "space_group": "P-3m1", "share_of_atoms": 0.25, "formation_energy_eV_per_atom": -1.849, "structure_is_from": "the Materials Project"}], "energy_above_that_mixture_meV_per_atom": 6}, "notes_on_the_results": {"notes": ["Through its 6 Br, Ca1 shares edges with 6 Ca. Through its 2 I and 4 Br, Ca2 shares edges with 6 Ca.", "The strongest bonds, judged by their lengths, form layers, and the shortest contact between those is I–Br at 4.01 Å.", "The CaBr₂ in the mixture lies 7 meV per atom below a measured form, which is in space group Pnnm (COD 4031227).", "No moments survive from a start with parallel spins.", "The band gap is direct, at Γ."]}, "run_times": {"relaxation_and_ground_state": ["The learned potential PET-MAD, first guess at the structure, which DFT may not use (12 atoms): 22 s on 4 vCPUs (Intel Xeon).", "r²SCAN+rVV10 single point, 2 runs (12 atoms): 15 s (3×3×3 k-mesh, spin-polarised) and 16 s (16 k-points) on 4 vCPUs (Intel Xeon).", "r²SCAN+rVV10 relaxation (12 atoms, 3×3×3 k-mesh, 6 steps): 21 s on 4 vCPUs (Intel Xeon).", "r²SCAN+rVV10 relaxation (12 atoms, 98 k-points, 2 steps): 7 s on 16 vCPUs (Intel Xeon).", "r²SCAN+rVV10 single point with band energies (12 atoms, 3×3×3 k-mesh, bands at 35 k-points): 8 s on 16 vCPUs (Intel Xeon).", "r²SCAN+rVV10 single point with band energies (12 atoms, 3×3×3 k-mesh, bands at 3 k-points): 12 s on 4 vCPUs (Intel Xeon).", "r²SCAN+rVV10+SOC single point with band energies, 2 runs (12 atoms, 16 k-points): 7 s (bands at 8 k-points) and 13 s (with a search for the band edges over many further k-points) on 16 vCPUs (Intel Xeon).", "Together these used 15 vCPU-minutes."]}}